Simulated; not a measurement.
{"formula": "CaAs2O6", "space_group": "C2/c", "property": "Bader charges", "method": {"name": "r²SCAN, with Bader's analysis of the density", "program": "our DFT code", "known_error": "In our tests on over 100 crystals, our DFT code's and VASP's mean charges of an element differed by 0.01 e in the median, and by about 0.3 e at most, in perchlorates, where our DFT code's match a calculation with all the electrons."}, "notes": ["Sites are numbered by element in the order of the structure's list, and are given only where an element's atoms differ by 0.05 e or more.", "A Bader charge is not an oxidation state: in a salt it's usually smaller, and in an alloy it also counts how the atoms share the space.", "Our own script averages the atoms' charges, and gives any maximum of the density on a bond between two like atoms of a non-metal or metalloid to those atoms.", "The remaining notes are on the crystal's structure and ground state.", "The gap in r²SCAN is typically 20 to 30% too narrow, by our tests."], "values": {"mean_charges_e": {"Ca": 1.7, "As": 2.83, "O": -1.23}, "charges_of_unlike_sites_e": {"As1": 2.85, "As2": 2.8}, "mean_basin_volumes_Å3": {"Ca": 12.6, "As": 6.4, "O": 13.7}}, "structure": {"cell": {"a": 7.088, "b": 17.163, "c": 4.909, "beta": 133.75}, "sites": [["Ca", "4e", 0, 0.1519, 0.25], ["As", "4e", 0, 0.5347, 0.25], ["As", "4e", 0, 0.6932, 0.25], ["O", "8f", 0.1767, 0.2675, 0.1775], ["O", "8f", 0.2002, 0.3813, 0.8175], ["O", "8f", 0.1996, 0.4662, 0.2597]], "relaxed_in": "r²SCAN", "starting_structure": "a guess, made by putting other elements into another crystal's structure, and relaxing or resizing it with learned potentials"}, "ground_state": {"method": "r²SCAN", "program": "our DFT code", "energy_above_hull_meV_per_atom": 80, "magnetic_order": "none"}, "notes_on_the_results": {"notes": ["The remaining notes are on the crystal's structure and ground state.", "The crystal lies 80 meV per atom above another structure of this formula, one from the Materials Project in space group P-31m."]}, "run_times": {"this_property": ["Our DFT code, r²SCAN single point with Bader charges (18 atoms, 216 k-points): 8 s on 16 vCPUs (AMD EPYC)."]}}